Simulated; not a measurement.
{"material": "amorphous Zn₄₀B₂₄Ge₁₈Si₁₈ oxide", "nominal_atomic_percent": {"B": 9.68, "Ge": 7.26, "O": 59.68, "Si": 7.26, "Zn": 16.13}, "how_its_cells_were_made": "The learned potential PET-MAD-S 1.6 cooled 6 melts of about 99 atoms (starting temperature 3000 to 3800 K) at 82 to 110 K/ps, with its pressure corrected to DFT's, to 45% of their starting temperature, and then to 300 K in a few ps. VASP, in r²SCAN+rVV10 without spin, then relaxed each glass's atoms and volume at 0 K. Springs kept the hot anions from pairing. So fast a quench leaves more disorder than a real glass has, and the composition may really crystallise or unmix.", "cell": "Number 6 of 6. One cell's values scatter about the glass's.", "atoms_in_the_cell": {"B": 10, "Ge": 7, "O": 59, "Si": 7, "Zn": 16}, "structure": {"method": "A learned potential's quench, last relaxed in r²SCAN+rVV10 by our DFT code.", "cubic_cell_side_angstrom": 10.596, "positions_angstrom": {"B": [[0.29, 9.62, 5.48], [0.47, 6.39, 1.36], [6.86, 8.23, 4.84], [0.86, 3.66, 9.06], [3.54, 0.93, 8.76], [8.1, 4.01, 2.86], [7.85, 1.78, 10.27], [5.15, 5.32, 0.0], [5.46, 0.56, 5.85], [8.67, 1.6, 2.06]], "Ge": [[7.64, 4.58, 9.72], [6.19, 4.5, 7.08], [9.1, 9.42, 3.24], [0.18, 5.83, 7.48], [3.85, 7.49, 4.19], [0.16, 9.01, 0.41], [0.68, 1.58, 0.65]], "O": [[1.83, 9.58, 5.5], [3.98, 8.0, 9.51], [3.54, 10.58, 9.72], [8.46, 5.86, 10.55], [8.63, 0.56, 3.1], [9.73, 1.01, 7.81], [3.79, 5.11, 0.03], [4.26, 10.49, 5.85], [1.83, 6.35, 7.74], [9.29, 4.33, 3.41], [0.07, 9.6, 2.09], [7.59, 5.1, 8.02], [8.12, 1.03, 0.81], [5.88, 9.22, 0.39], [5.85, 7.76, 4.04], [9.27, 9.06, 9.97], [3.52, 3.06, 6.21], [2.1, 3.65, 8.39], [0.38, 7.21, 0.28], [3.62, 9.28, 3.59], [1.22, 3.27, 3.63], [0.47, 0.16, 10.31], [4.88, 5.48, 7.7], [0.02, 5.54, 5.74], [4.23, 6.01, 3.28], [7.12, 1.09, 9.35], [2.11, 1.7, 1.62], [6.11, 4.49, 5.32], [10.47, 4.45, 8.56], [7.07, 7.6, 6.06], [6.5, 7.82, 8.79], [6.55, 2.84, 7.41], [8.34, 3.04, 10.17], [5.67, 6.55, 0.34], [7.78, 2.67, 2.6], [9.52, 6.94, 7.86], [10.32, 8.71, 4.4], [10.43, 0.34, 5.27], [1.29, 5.27, 1.35], [4.64, 1.72, 8.64], [9.04, 2.47, 5.61], [2.09, 7.3, 3.7], [2.11, 8.98, 0.65], [5.98, 4.29, 10.23], [10.52, 8.99, 6.7], [10.01, 2.12, 1.76], [2.67, 1.09, 4.1], [0.7, 2.96, 10.19], [3.87, 7.62, 5.98], [8.24, 8.49, 2.01], [1.72, 9.0, 8.66], [3.75, 3.28, 2.99], [6.24, 0.33, 6.98], [10.23, 6.58, 2.44], [0.86, 2.5, 6.4], [2.48, 1.15, 7.92], [7.25, 5.04, 2.52], [5.83, 1.42, 4.86], [7.78, 9.21, 4.56]], "Si": [[2.34, 2.58, 7.11], [6.15, 1.48, 8.13], [2.83, 9.13, 9.8], [5.54, 7.96, 10.1], [3.09, 10.3, 4.76], [2.43, 2.35, 3.1], [10.11, 1.5, 6.36]], "Zn": [[3.21, 5.36, 8.73], [0.13, 3.98, 2.16], [4.7, 3.15, 4.71], [8.84, 8.14, 6.48], [7.66, 9.71, 0.54], [0.35, 6.75, 4.26], [2.19, 8.13, 6.96], [5.45, 7.34, 7.16], [8.31, 6.56, 1.8], [8.4, 7.39, 9.32], [10.42, 3.77, 4.96], [0.02, 10.06, 8.39], [1.87, 8.88, 2.6], [7.7, 1.66, 4.52], [3.19, 5.04, 1.96], [6.05, 5.75, 3.82]]}}, "density": {"method": "The volume that VASP's r²SCAN+rVV10 gave after the learned potential's quench.", "known_error": "It was 4% from the measured density (root mean square) in 45 oxide glasses and dense films.", "g_per_cm3": 3.91}, "thermal_conductivity": {"method": "Calculated by the harmonic theory of Allen and Feldman, in r²SCAN+rVV10 without spin, by our plane-wave PAW DFT code. That relaxed the cell's atoms again at its volume, to 0.003 eV/Å, and found its force constants by perturbation theory, at 500 eV and Γ. They were interpolated to 4×4×4 wavevectors, with the long-ranged forces of the Born charges. A mode's diffusivity sums its couplings to the others by the heat flux, and we gave that sum's delta function a Gaussian's standard deviation of 1.3 meV, which is four spacings of the lower half of the modes. The modes have Bose–Einstein statistics, and the structure is frozen at every temperature. Anharmonicity, the long free paths of sound waves, any electrons' heat and a film's interfaces are left out.", "known_error": "It usually reads low, and it failed its check on films. For about 55 bulk oxide glasses at room temperature, it gave a median 0.8 of the measured value, and 0.65 to 1.1 for eight in ten. About a quarter of those were measured as diffusivities, which we multiplied by our own heat capacities. For 19 oxide and nitride films the median was 0.8 too, but that range was 0.5 to 1.6, and it predicted the changes between one laboratory's films no better than assuming none. In–Zn and In–Ga–Zn oxides read 0.45 to 0.75, and no oxide of Hf or Zr could be checked. Other temperatures are nearly unchecked, and the cold values can be much lower still, as Si₃N₄'s was at 100 K.", "at_300_k_w_per_m_k": 0.642, "along_x_y_and_z_at_300_k_w_per_m_k": [0.635, 0.636, 0.654], "by_temperature_w_per_m_k": {"100 K": 0.384, "150 K": 0.492, "200 K": 0.561, "250 K": 0.608, "300 K": 0.642, "400 K": 0.687, "500 K": 0.715, "600 K": 0.733}}, "dielectric_response": {"method": "Perturbation theory in r²SCAN+rVV10 by our DFT code, on a shifted 2×2×2 mesh, with the ions' part from the harmonic modes at Γ. One soft mode can dominate that part in a cell.", "known_error": "These weren't themselves checked against measurements. In 356 oxide cells both constants were a median 2% above those of a method in VASP, whose static constant erred by about 25% against measured oxides. That one was 1.6 to 1.8 times too high for five of nine films with much La or Zr, and only 0.4 to 0.6 of the four highest measured constants, those of Nb₂O₅, SrTa₂O₆, LaLuO₃ and a bismuth borate.", "electronic_dielectric_constant": 2.96, "static_dielectric_constant": 7.94, "mean_born_charges_e": {"B": 2.26, "Ge": 3.44, "O": -1.75, "Si": 3.24, "Zn": 2.12}}, "run_times": ["r²SCAN+rVV10 relaxation, perturbation theory with a field and Allen–Feldman sums in our DFT code (99 atoms): 461 s on 16 vCPUs (AMD EPYC)."]}